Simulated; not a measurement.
{"formula": "Cs4H2BrCl", "space_group": "P2/m", "property": "spin–orbit splittings at the band edges", "method": {"name": "r²SCAN with spin–orbit coupling", "program": "dft", "known_error": "In our tests on 11 semiconductors with no atom heavier than tellurium, r²SCAN's split-off energies were typically 5% under the measured ones (in Carrier and Wei, arXiv:cond-mat/0403409), while its gaps are usually too narrow, and its spin splittings have had only one test against measurement (Sakano et al., arXiv:1205.3005)."}, "notes": ["The bands, and so the gap, were made self-consistent with spin–orbit coupling, with no atom moved.", "The crystal has an inversion, which with time reversal keeps every level twofold, so no band's spins are split.", "Coordinates of k are in the reciprocal axes of the conventional cell.", "The remaining notes are on the crystal's structure and ground state.", "The gap in r²SCAN+rVV10 is typically 20 to 30% too narrow, by our tests."], "values": {"r²SCAN_gap_without_the_coupling_eV": 3.45, "r²SCAN_gap_with_the_coupling_eV": 3.45, "valence_top_at": "zone-boundary point k = (0.5, 0.5, 0)", "conduction_bottom_at": "zone-boundary point k = (0, 0, 0.5)", "valence_spin_splitting_meV": 0, "valence_spin_splitting_coefficient_α_eV_Å": 0, "conduction_spin_splitting_meV": 0, "conduction_spin_splitting_coefficient_α_eV_Å": 0}, "structure": {"cell": {"a": 8.182, "b": 4.721, "c": 8.261, "beta": 109.27}, "sites": [["Cs", "2m", 0.2684, 0, 0.7837], ["Cs", "2n", 0.2477, 0.5, 0.222], ["H", "1a", 0, 0, 0], ["H", "1e", 0.5, 0.5, 0], ["Br", "1f", 0, 0.5, 0.5], ["Cl", "1g", 0.5, 0, 0.5]], "relaxed_in": "r²SCAN+rVV10", "starting_structure": "a calculated one from the Alexandria database"}, "ground_state": {"method": "r²SCAN+rVV10", "program": "dft", "energy_above_hull_meV_per_atom": 37, "magnetic_order": "none"}, "notes_on_the_results": {"notes": ["Without the coupling, neither edge is a threefold level that lies clear of the other bands, so no split-off energy is given."]}, "run_times": {"this_property": ["r²SCAN single point, 2 runs (8 atoms): 7 s (32 k-points) and 8 s (120 k-points) on 4 vCPUs (AMD EPYC).", "r²SCAN single point with band energies (8 atoms, 32 k-points, bands at 90 k-points): 15 s on 16 vCPUs (Intel Xeon).", "r²SCAN single point with band energies (8 atoms, 32 k-points, bands at 51 k-points): 8 s on 4 vCPUs (AMD EPYC).", "r²SCAN+SOC single point with band energies (8 atoms, 32 k-points, with a search for the band edges over many further k-points): 8 s on 16 vCPUs (Intel Xeon).", "Together these used 7.7 vCPU-minutes."]}}